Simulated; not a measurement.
{"formula": "C4H6CoO6", "space_group": "P2_1/c", "property": "lattice thermal conductivity", "of": {"temperature_K": 300}, "method": {"name": "the phonons' Boltzmann equation with three-phonon, four-phonon and isotope scattering but none by spins, and wave-like tunnelling between branches, on forces from r²SCAN+U+rVV10", "program": "The DFT code, phono3py 4.13 and FourPhonon 1.3, with our own scripts for the force constants", "known_error": "In our tests near 300 K, some in PBEsol, crystals that were too anharmonic for this method or had imaginary modes came out at 0.3 to 4 times the measured value."}, "notes": ["The forces are those of the antiferromagnetic state that was calculated, at 0 K. Heat that the spins carry is left out, and so is their scattering of phonons. That scattering would lower the lattice's part, above all where the spins are disordered. In our test at 300 K, MnF₂, MnO and MnTe, and NiO and Fe₂O₃ with a U, came out at 0.7 to 1.4 times their measured conductivities, but Cr₂O₃ at 3.4 times.", "An element's sites are numbered in the order in which the structure lists them.", "Wavevectors q are in the reciprocal axes of the conventional cell.", "The remaining notes are on the crystal's structure and ground state.", "In our tests on oxides, the gap in r²SCAN with a U missed measured ones by 0.5 eV on average, and was about as often too wide as too narrow.", "r²SCAN+U+rVV10 can choose the wrong magnetic order, or give one to a crystal that really has none."], "caution": "Some of these results are doubtful; see the notes after them.", "structure": {"cell": {"a": 5.045, "b": 6.822, "c": 9.13, "beta": 109.6}, "sites": [["Co", "2a", 0, 0, 0], ["H", "4e", 0.2199, -0.0061, 0.4122], ["H", "4e", 0.3447, 0.1882, 0.3231], ["H", "4e", 0.473, 0.2032, 0.0675], ["C", "4e", 0.0966, 0.6957, 0.2144], ["C", "4e", 0.203, 0.1512, 0.3871], ["O", "4e", 0.1959, 0.6125, 0.3453], ["O", "4e", 0.2386, 0.6855, 0.6655], ["O", "4e", 0.2709, 0.2401, 0.0282]], "relaxed_in": "r²SCAN+U+rVV10 (U = 2.3 eV on Co)", "starting_structure": "a measured one from the Crystallography Open Database"}, "values": {"conductivity_W_per_m_K": null}, "ground_state": {"method": "r²SCAN+U+rVV10", "program": "dft", "energy_above_hull_meV_per_atom": 152, "magnetic_order": "antiferromagnetic"}, "notes_on_the_results": {"notes": ["Those differ slightly, which adds to the error of any difference between the runs, and can by itself fail a check.", "The conductivity isn't settled, since the calculation gives its phonons a mean width of 30.4% of their frequencies, counting none as over 100%, which is too wide for the method, whose limit is 8%. That width may be the method's error, since the crystal has stiff bonds, with phonons up to 3300 cm⁻¹, and where such bonds swing, as in a molecular ion, this method can overstate four-phonon scattering. Without four-phonon scattering, whose calculated rates are unsure once they are so high, the mean width would be 2.4%. The fitted force constants give no imaginary phonon.", "Much of the heat would pass by tunnelling between modes, which this method overestimates in a crystal of weakly bound layers, chains or molecules. The solution itself came to 1.87 W/(m K), as a mean over directions. That and the figures below may be far off, and count as no values. In our tests, crystals that were too anharmonic mostly came out at 0.4 to 0.9 times their measured conductivities, but CuI at 4 times. The force constants were fitted to the forces in 70 randomly displaced supercells, with Born charges found by perturbation theory with PBEsol+U, on the crystal as relaxed in that, with a U of 3.32 eV on Co.", "By direction, the solution came to 1.63 W/(m K) along a, 2.02 along b and 2.08 along c, and its principal values are 1.50, 2.02 and 2.09. The lowest lies 9° from the normal to b and c. The lowest isn't settled, since much of it is tunnelling between modes, which this method overestimates across weakly bound layers or chains.", "The heat capacity is 2.11 MJ/(m³ K). In displacements as large as classical thermal motion's, the cubic forces are 13% of the harmonic ones. The strongest bonds set that figure, which says little of a loosely held atom. Over all the modes, most of which carry little heat, the phonons' widths are on average 30.4% of their frequencies, and would be 2.4% without four-phonon scattering. Four-phonon collisions make 40% of the scattering of those that carry the heat.", "Half of the heat is carried by phonons below 44 cm⁻¹, and nine tenths below 170, in a spectrum that reaches 3300 and whose widest gap runs from 1654 to 3026. Half is carried by free paths of over 8.2 nm, in modes that hold 0.68% of the heat capacity. Half is carried by phonons that are faster than 3.0 km/s, and half by those that live longer than 2.7 ps. These medians follow whichever modes still carry the heat, so more scattering can raise them.", "By frequency, in steps of 50 cm⁻¹ from zero, the shares of the heat are 59, 29, 2, 2, 1, 0, 1, 0 and 1%, with 5% above 450. By branch, counted from the lowest at each wavevector, the first 6 carry 24, 35, 25, 3, 1 and 0%, and the other 96 together 12%.", "These are the 8 modes with the largest shares of the heat on this mesh of 175 wavevectors, each with its number of equivalent wavevectors, its frequency, speed and lifetime, and their joint share: branch 2 at q = (0, 1/5, 1/5), ×4, 36 cm⁻¹, 3.7 km/s, 7.7 ps, 8.0%; branch 3 at q = (0, 0, 1/5), ×2, 40 cm⁻¹, 4.9 km/s, 8.5 ps, 7.0%; branch 3 at q = (0, 1/5, 0), ×2, 39 cm⁻¹, 3.8 km/s, 8.0 ps, 5.6%; branch 3 at q = (0, 1/5, 1/5), ×4, 58 cm⁻¹, 3.9 km/s, 2.5 ps, 2.9%; branch 1 at q = (0, 0, 1/5), ×2, 23 cm⁻¹, 3.1 km/s, 8.6 ps, 2.8%; branch 2 at q = (0, 0, 1/5), ×2, 29 cm⁻¹, 3.7 km/s, 5.9 ps, 2.7%; branch 1 at q = (0, 1/5, 0), ×2, 19 cm⁻¹, 1.9 km/s, 16 ps, 2.7%; branch 2 at q = (1/7, 1/5, 0), ×4, 45 cm⁻¹, 3.5 km/s, 2.7 ps, 2.5%. The modes nearest Γ also stand for the longer waves that the mesh misses, so their shares, and those of the lowest frequencies, depend on the mesh. The four-phonon rates are sampled at random, so the lifetime and share of a mode that is scattered mostly that way can be far off.", "It would be 59% higher without four-phonon scattering, the same with one isotope of each element, and the same by relaxation times. Tunnelling between modes gives 64% of it, or 1.2 W/(m K), which is left out of the shares of the heat above. Our own correction for the longest sound waves, which phono3py's mesh samples poorly, gives 7% of the conductivity. In grains of 100 nm, whose walls scatter every phonon, it is 1.78 W/(m K), or 95% as much. That includes 1.2 W/(m K) of tunnelling, which was calculated again with the walls' scattering added to the modes' widths. Of the heat in those grains, tunnelling aside, half is carried below 47 cm⁻¹ and nine tenths below 196, and the lowest three branches carry 81%. Tunnelling isn't calculated again for the mean values without four-phonon scattering and with one isotope of each element, but is held at 1.2 W/(m K).", "By the fitted force constants, the lowest optical mode at Γ is 88 cm⁻¹, moving the atoms mostly along a, with 51% of its kinetic energy on Co and 38% on O (20% on O3 and 10% on O1); and the lowest mode of the waves that double the cell, at q = (0, 1/2, 1/2), is 43 cm⁻¹, with 46% of its kinetic energy on O (17% on O2 and 16% on O3), 36% on Co and 16% on C. A mode can be low because its atoms are heavy, so these shares needn't show which atom is held most loosely.", "At 300 K its phonons are strongly damped. Heat then also shifts their frequencies, which is left out, and can change the value by a third or more. The widths and the four-phonon share may be too high, and the conductivity too low, since the crystal has stiff bonds, with phonons up to 3300 cm⁻¹, and where such bonds swing, as in a molecular ion, this method can overstate four-phonon scattering. Hydrogen's zero-point motion is large, and its effect on the force constants is left out. In our test, r²SCAN gave LiH 1.5 times its measured conductivity, and NaH 3 times a pressed pellet's.", "A separate calculation of its harmonic spectrum, by frozen waves, found no imaginary mode at its own wavevectors.", "The remaining notes are on the crystal's structure and ground state.", "The crystal's relaxation moved far from the starting structure.", "Its volume ends 13% smaller and its cell's b ends 13% shorter than in the measured structure from which it began. The calculation leaves out thermal and zero-point expansion."]}, "run_times": {"this_property": ["Drawing of randomly displaced supercells: 4 s on 4 vCPUs (AMD EPYC).", "r²SCAN+U+rVV10 single point, 62 runs (spin-polarised): from 18 s (102 atoms, 4 k-points) to 5.8 min (170 atoms, 6 k-points) on 16 vCPUs (AMD EPYC), summing to 2.2 h.", "r²SCAN+U+rVV10 single point, 7 runs (spin-polarised): from 13 min (102 atoms, 4 k-points) to 33 min (136 atoms, 4 k-points) on 16 vCPUs (AMD EPYC), summing to 2.8 h.", "r²SCAN+U+rVV10 single point, 5 runs (spin-polarised): from 17 min to 32 min (both of those: 170 atoms, 4 k-points) on 32 vCPUs (AMD EPYC), summing to 2.1 h.", "r²SCAN+U+rVV10 single point, with its SCF unconverged, 5 runs (spin-polarised): from 12 min (136 atoms, 2×2×2 k-mesh) to 17 min (170 atoms, 4 k-points) on 16 vCPUs (AMD EPYC), summing to 73 min.", "PBEsol+U single point, 2 runs (34 atoms, 36 k-points, spin-polarised): 9 to 12 s each on 16 vCPUs (AMD EPYC).", "PBEsol+U search for the lowest filling of the orbitals (34 atoms, 12 k-points, spin-polarised, light settings): 51 s on 4 vCPUs (AMD EPYC).", "PBEsol+U relaxation, 3 runs (34 atoms, spin-polarised): from 11 s (24 k-points, 2 steps) to 46 s (36 k-points, 15 steps) on 16 vCPUs (AMD EPYC), summing to 89 s.", "PBEsol+U single point with band energies, 2 runs (34 atoms, 126 k-points, spin-polarised): 24 s (bands at 31 k-points) and 46 s (bands at 115 k-points) on 16 vCPUs (AMD EPYC).", "PBEsol+U DFPT permittivity and Born charges with their ground state (34 atoms, 24 k-points, further k-points of its own for the field's response, spin-polarised): 2.4 min on 16 vCPUs (AMD EPYC).", "phono3py and FourPhonon, phonon Boltzmann transport with three-phonon scattering and randomly sampled four-phonon processes, after a fit of force constants to given forces (34 atoms, 175 three-phonon q-points): 15 min on 16 vCPUs (AMD EPYC).", "Together these used 171 vCPU-hours."]}}